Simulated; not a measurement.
{"material": "amorphous Si₀.₈Sn₀.₂O₂ on 4H-SiC", "family": "amorphous insulators on GaN and silicon carbide", "design": {"channel": "4H-SiC", "host": "Si", "guest": "Sn", "share": 0.2, "nitrogen": 0}, "what": "one cell of amorphous Si₀.₈Sn₀.₂O₂", "formula": "Sn8O80Si32", "method": "Quenched from the melt with the learned potential PET-MAD, which also gave the vibrations, and relaxed with its cell in r²SCAN (our DFT code). The gap with vibrations is from one snapshot, so its difference from the gap at rest is noisy. A gap is at Γ. It passes over one filled level for every 20 anions, and up to as many empty ones that are spread over fewer than ten atoms. The optical permittivity is from r²SCAN in VASP.", "check_against_measurements": {"summary": "Barriers for holes were compared with 18 photoemission values from three groups, mostly of simple oxides on GaN. A change of insulator within one group's values was 0.63 eV off, against 1.03 eV for predicting no change, but among the metal oxides alone it was hardly better than predicting no change. Barriers for electrons failed the same check (1.6 eV off, no better than no change), and oxynitrides, the interface's own dipole and the other properties are unchecked.", "properties": {"barrier for holes": {"bar": "missed, with an error in a change of 0.63 eV, where 0.5 was allowed and predicting no change gives 1.03", "least_change_taken_as_resolved": "0.65 eV"}}, "failed": {"barrier for electrons": "an error in a change of 1.63 eV, against a bar of 0.50 and 1.60 for predicting no change"}}, "known_limit": "Against 12 measured cases on GaN and SiC, ten of this method's conduction edges were within about 0.8 eV, as often high as low. MgO's was about 3 eV too low, and that of an oxide of Al and Ti 1.5 eV too high. So a change in the barrier for electrons between insulators was no better than predicting none.", "caveats": ["By our own rule, a cell is partly crystallised if its cations' strongest Bragg peak is over half a perfect crystal's. Glassy ones have 0.15 to 0.4 of it, and some lie between.", "The hybrid's gaps of these glasses can miss those of real films by about 2 eV either way. Silica's is 9.9 eV against a measured 8.9 (Afanas'ev and Stesmans, 2000), and MgO's barriers on GaN are 2.3 eV for holes and 0.1 for electrons, against a measured 1.2 and 2.8 (Supardan and colleagues, 2019)."], "quench_ps": 13.8, "partly_crystallised": false, "density_g_cm3": 2.696, "optical_permittivity_zz": 2.26, "gap_ev": {"r2scan": 3.952, "hse06": 5.177, "dielectric_dependent_pbe0": 8.011, "dielectric_dependent_pbe0_with_vibrations": 7.205}, "cations": {"Si": {"anions_around": 4.031, "median_bond_angstrom": 1.622}, "Sn": {"anions_around": 4.0, "median_bond_angstrom": 1.941}}, "largest_force_left_ev_angstrom": 0.104, "structure_from_learned_potential": {"lattice_angstrom": [[12.448, 0.0, 0.0], [0.0, 12.448, 0.0], [0.0, 0.0, 12.448]], "sites_fractional": [["O", 0.1627, 0.9054, 0.2509], ["O", 0.4219, 0.4998, 0.9123], ["O", 0.7592, 0.7234, 0.3746], ["O", 0.5726, 0.1671, 0.7756], ["O", 0.4005, 0.4355, 0.1483], ["Si", 0.081, 0.8826, 0.498], ["Si", 0.9205, 0.4912, 0.5387], ["O", 0.9602, 0.0291, 0.7765], ["O", 0.4636, 0.2845, 0.599], ["O", 0.0994, 0.694, 0.9291], ["O", 0.4739, 0.6792, 0.2238], ["O", 0.9916, 0.891, 0.9957], ["Si", 0.598, 0.531, 0.5029], ["O", 0.9403, 0.3212, 0.9862], ["Si", 0.8365, 0.0402, 0.8297], ["O", 0.7907, 0.8827, 0.0732], ["Si", 0.7121, 0.2286, 0.3798], ["O", 0.2353, 0.3188, 0.9997], ["O", 0.2265, 0.6329, 0.5469], ["Si", 0.9887, 0.21, 0.932], ["Si", 0.272, 0.2811, 0.4449], ["O", 0.2657, 0.1627, 0.1471], ["Si", 0.6865, 0.8827, 0.7156], ["Si", 0.0866, 0.2122, 0.2861], ["Si", 0.7419, 0.4461, 0.6965], ["O", 0.733, 0.5008, 0.8168], ["O", 0.641, 0.0265, 0.1104], ["O", 0.7348, 0.0192, 0.922], ["Si", 0.4927, 0.3186, 0.4771], ["O", 0.048, 0.9683, 0.5873], ["O", 0.4494, 0.9984, 0.8562], ["O", 0.0997, 0.4969, 0.8726], ["O", 0.7964, 0.9233, 0.767], ["Sn", 0.1171, 0.849, 0.9141], ["O", 0.8111, 0.1879, 0.4592], ["Si", 0.374, 0.6215, 0.919], ["O", 0.3951, 0.2831, 0.3978], ["O", 0.4969, 0.4503, 0.4762], ["O", 0.2743, 0.2062, 0.5517], ["O", 0.6071, 0.8539, 0.9819], ["Si", 0.3661, 0.2102, 0.6451], ["Si", 0.5074, 0.0557, 0.7536], ["Si", 0.106, 0.6496, 0.5896], ["Si", 0.8863, 0.6006, 0.1267], ["O", 0.811, 0.5763, 0.2291], ["Sn", 0.3843, 0.3783, 0.0041], ["O", 0.6599, 0.6483, 0.9524], ["O", 0.5314, 0.8184, 0.382], ["O", 0.7807, 0.1308, 0.7522], ["O", 0.2648, 0.8983, 0.9239], ["Si", 0.9138, 0.8541, 0.0925], ["O", 0.4124, 0.0911, 0.6705], ["Si", 0.4419, 0.7353, 0.3379], ["Si", 0.1463, 0.6161, 0.8364], ["Sn", 0.1981, 0.1818, 0.823], ["O", 0.5825, 0.6507, 0.5482], ["O", 0.1017, 0.6449, 0.7192], ["O", 0.6676, 0.2452, 0.1079], ["O", 0.3981, 0.9787, 0.0604], ["O", 0.9963, 0.5292, 0.1238], ["Si", 0.3492, 0.9968, 0.9405], ["Si", 0.062, 0.9833, 0.7152], ["O", 0.9541, 0.9161, 0.1977], ["Sn", 0.3582, 0.5836, 0.1758], ["O", 0.0897, 0.865, 0.763], ["O", 0.6023, 0.2631, 0.4381], ["O", 0.3365, 0.0057, 0.3236], ["O", 0.6372, 0.7806, 0.7845], ["O", 0.4678, 0.7092, 0.8958], ["O", 0.8957, 0.1245, 0.9278], ["Sn", 0.3796, 0.0662, 0.1868], ["O", 0.2065, 0.8965, 0.4589], ["O", 0.5029, 0.1562, 0.2052], ["O", 0.8643, 0.5511, 0.4381], ["Si", 0.6318, 0.3086, 0.0006], ["Si", 0.693, 0.2177, 0.7828], ["O", 0.8566, 0.492, 0.6528], ["O", 0.1901, 0.2275, 0.3619], ["Si", 0.2594, 0.902, 0.34], ["O", 0.3181, 0.6407, 0.0358], ["O", 0.1043, 0.2795, 0.1746], ["O", 0.0348, 0.5479, 0.5511], ["O", 0.983, 0.2626, 0.3406], ["O", 0.0089, 0.9134, 0.3941], ["Si", 0.6926, 0.9478, 0.0185], ["Si", 0.6276, 0.1394, 0.1734], ["O", 0.7155, 0.848, 0.5924], ["Sn", 0.649, 0.773, 0.4763], ["Si", 0.1796, 0.2282, 0.0803], ["Si", 0.0448, 0.9576, 0.2775], ["Si", 0.715, 0.5326, 0.9412], ["O", 0.6935, 0.1415, 0.2861], ["O", 0.2429, 0.4048, 0.475], ["O", 0.9146, 0.7242, 0.1116], ["O", 0.9318, 0.3655, 0.5094], ["Si", 0.7755, 0.5957, 0.3552], ["O", 0.0929, 0.1644, 0.0045], ["O", 0.2907, 0.113, 0.9314], ["Si", 0.5922, 0.7511, 0.9029], ["O", 0.6637, 0.5362, 0.3887], ["O", 0.7223, 0.3194, 0.7066], ["O", 0.8379, 0.5479, 0.004], ["O", 0.3121, 0.2641, 0.7516], ["O", 0.5889, 0.9693, 0.7033], ["Si", 0.8848, 0.29, 0.4166], ["O", 0.6581, 0.4747, 0.6028], ["O", 0.2762, 0.6261, 0.832], ["O", 0.0595, 0.7609, 0.5402], ["O", 0.7828, 0.3364, 0.3446], ["Sn", 0.2903, 0.5481, 0.4336], ["O", 0.2459, 0.5623, 0.2828], ["O", 0.6553, 0.4389, 0.0088], ["Sn", 0.9952, 0.4642, 0.9816], ["O", 0.7028, 0.2665, 0.9028], ["O", 0.0561, 0.2505, 0.8262], ["O", 0.061, 0.0862, 0.2679], ["O", 0.3292, 0.7965, 0.3149], ["O", 0.1667, 0.0587, 0.7336], ["O", 0.5047, 0.2842, 0.9804], ["O", 0.418, 0.6386, 0.4214]]}, "structure_after_r2scan": {"lattice_angstrom": [[12.301, -0.73, 0.485], [-0.73, 12.468, 0.151], [0.485, 0.151, 12.627]], "sites_fractional": [["O", 0.1604, 0.8842, 0.269], ["O", 0.4084, 0.4908, 0.9201], ["O", 0.7676, 0.725, 0.3767], ["O", 0.6003, 0.1448, 0.7166], ["O", 0.4115, 0.4693, 0.1667], ["Si", 0.0739, 0.8749, 0.5123], ["Si", 0.9274, 0.5063, 0.5207], ["O", 0.9561, 0.0407, 0.7756], ["O", 0.492, 0.2493, 0.5549], ["O", 0.103, 0.6872, 0.9234], ["O", 0.4499, 0.7384, 0.2018], ["O", 0.0226, 0.8997, 0.02], ["Si", 0.5993, 0.5284, 0.5248], ["O", 0.9471, 0.3144, 0.9981], ["Si", 0.8329, 0.0611, 0.8277], ["O", 0.8091, 0.9037, 0.081], ["Si", 0.7164, 0.2462, 0.3439], ["O", 0.2104, 0.3535, 0.0486], ["O", 0.246, 0.6383, 0.5391], ["Si", 0.9992, 0.2062, 0.9521], ["Si", 0.2728, 0.2735, 0.4454], ["O", 0.2691, 0.192, 0.1477], ["Si", 0.6787, 0.8927, 0.7048], ["Si", 0.0749, 0.1813, 0.3236], ["Si", 0.7408, 0.4624, 0.6948], ["O", 0.7538, 0.5, 0.8172], ["O", 0.6441, 0.0165, 0.1087], ["O", 0.7362, 1.0, 0.915], ["Si", 0.5019, 0.3209, 0.4454], ["O", 0.0289, 0.9542, 0.5977], ["O", 0.4519, 0.0271, 0.8518], ["O", 0.1033, 0.4913, 0.873], ["O", 0.7729, 0.9841, 0.7283], ["Sn", 0.1155, 0.8437, 0.9103], ["O", 0.7638, 0.2059, 0.4553], ["Si", 0.3748, 0.613, 0.9241], ["O", 0.3938, 0.2915, 0.3814], ["O", 0.502, 0.444, 0.485], ["O", 0.2822, 0.1984, 0.5499], ["O", 0.6235, 0.8309, 0.0023], ["Si", 0.3839, 0.1899, 0.6232], ["Si", 0.5064, 0.0429, 0.7304], ["Si", 0.124, 0.6465, 0.5922], ["Si", 0.8778, 0.5988, 0.1231], ["O", 0.806, 0.5771, 0.2353], ["Sn", 0.3728, 0.3905, 0.0417], ["O", 0.6754, 0.6426, 0.9447], ["O", 0.5462, 0.8208, 0.3757], ["O", 0.8006, 0.1783, 0.7865], ["O", 0.2691, 0.8966, 0.9027], ["Si", 0.9191, 0.8539, 0.1008], ["O", 0.4117, 0.0694, 0.6533], ["Si", 0.4413, 0.752, 0.3306], ["Si", 0.1585, 0.6133, 0.8352], ["Sn", 0.211, 0.173, 0.8078], ["O", 0.5627, 0.6467, 0.5355], ["O", 0.1235, 0.6391, 0.7191], ["O", 0.6665, 0.2314, 0.0659], ["O", 0.3755, 0.9921, 0.053], ["O", 0.9919, 0.5434, 0.1251], ["Si", 0.3425, 0.0071, 0.9322], ["Si", 0.0473, 0.978, 0.7201], ["O", 0.9518, 0.8798, 0.2188], ["Sn", 0.3501, 0.6068, 0.1818], ["O", 0.0511, 0.8609, 0.7782], ["O", 0.6066, 0.3023, 0.3675], ["O", 0.3337, 0.0143, 0.3096], ["O", 0.6618, 0.7924, 0.794], ["O", 0.4826, 0.6996, 0.9044], ["O", 0.9007, 0.1175, 0.9376], ["Sn", 0.3669, 0.0854, 0.1719], ["O", 0.1984, 0.9201, 0.4672], ["O", 0.51, 0.1459, 0.2018], ["O", 0.9047, 0.5773, 0.417], ["Si", 0.6027, 0.3028, 0.9889], ["Si", 0.6919, 0.2286, 0.7643], ["O", 0.8468, 0.5229, 0.6246], ["O", 0.1877, 0.2029, 0.3789], ["Si", 0.2583, 0.9058, 0.3507], ["O", 0.3062, 0.6274, 0.0377], ["O", 0.0852, 0.2605, 0.219], ["O", 0.0514, 0.5428, 0.5478], ["O", 0.9771, 0.2111, 0.4037], ["O", 0.9968, 0.8773, 0.4143], ["Si", 0.7039, 0.9395, 0.0263], ["Si", 0.6324, 0.1344, 0.1546], ["O", 0.7112, 0.8482, 0.5864], ["Sn", 0.6503, 0.7737, 0.4705], ["Si", 0.1606, 0.2398, 0.1121], ["Si", 0.0403, 0.9257, 0.297], ["Si", 0.7221, 0.5285, 0.9389], ["O", 0.706, 0.1564, 0.2549], ["O", 0.2397, 0.3933, 0.4721], ["O", 0.8961, 0.7236, 0.0907], ["O", 0.9176, 0.3792, 0.4988], ["Si", 0.7943, 0.602, 0.363], ["O", 0.0799, 0.1679, 0.0398], ["O", 0.2728, 0.1098, 0.9287], ["Si", 0.6109, 0.7442, 0.9093], ["O", 0.6975, 0.524, 0.4308], ["O", 0.7325, 0.3338, 0.6876], ["O", 0.835, 0.5361, 0.0105], ["O", 0.3445, 0.247, 0.7327], ["O", 0.5581, 0.9347, 0.6975], ["Si", 0.8797, 0.284, 0.4228], ["O", 0.6342, 0.4965, 0.6416], ["O", 0.2903, 0.628, 0.8336], ["O", 0.0726, 0.7534, 0.5587], ["O", 0.8294, 0.3309, 0.315], ["Sn", 0.2778, 0.5435, 0.4244], ["O", 0.2225, 0.5654, 0.2846], ["O", 0.6408, 0.4321, 0.9997], ["Sn", 0.0049, 0.4618, 0.9976], ["O", 0.6298, 0.2734, 0.8688], ["O", 0.0854, 0.2466, 0.8486], ["O", 0.0556, 0.0565, 0.2919], ["O", 0.3298, 0.8064, 0.3596], ["O", 0.1663, 0.0479, 0.7272], ["O", 0.4707, 0.2807, 0.0196], ["O", 0.4208, 0.6241, 0.3716]]}, "run_times": ["r²SCAN and HSE06 on the channel's crystal in our DFT code (8 atoms): 8 s on 16 vCPUs (Intel Xeon).", "melt, quench and vibrations of the glass with PET-MAD, 6 runs (120 atoms): 2,360 to 2,807 s each on 4 vCPUs (AMD EPYC).", "r²SCAN relaxation of the glass in our DFT code, 6 runs (120 atoms): 118 to 1,053 s each on 16 vCPUs (AMD EPYC, Intel Xeon).", "levels of the glass in our DFT code, once with HSE06 and twice with dielectric-dependent PBE0, 6 runs (120 atoms): 264 to 503 s each on 16 vCPUs (AMD EPYC, Intel Xeon).", "melt and quench of the insulator on the channel with PET-MAD, 10 runs (285 atoms): 731 to 1,757 s each on 16 vCPUs (AMD EPYC, Intel Xeon).", "r²SCAN relaxation of the stack in our DFT code, 10 runs (381 atoms): 177 to 493 s each on 16 vCPUs (AMD EPYC, Intel Xeon)."]}